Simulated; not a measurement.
{"formula": "Fe3Ni2Pt4", "space_group": "C2/m", "property": "magnetocrystalline anisotropy and orbital moments", "method": {"name": "r²SCAN with spin–orbit coupling, in the projected form, by second variation, summed by tetrahedra, without the spins' canting", "program": "dft", "known_error": "On 20 ferromagnetic metals in our tests, given their measured structures and orders, it had the measured easy direction for 16 and the anisotropy constant within a factor of two for 10, but another order can reverse its sign. r²SCAN has no unique form for spins that can tilt. On 60 random magnets with small cells, in the DFT code but with smearing, older PAW data and coarser k-meshes, the spin–orbit part in its multicollinear form, which we trust less, differed from the projected form's by a median of 21%, and had the other sign for 6."}, "notes": ["The anisotropy field is 2K/M, the magnetic hardness is √(K/μ₀M²), and the bound on the energy product is for a coercivity as large as that field.", "With so heavy an element, second variation can be a third off a self-consistent result.", "The anisotropy is for 0 K, and includes the dipolar energy. We haven't tested the orbital moments against measurements.", "An element's sites are numbered as they come in the structure.", "The remaining notes are on the crystal's structure and ground state.", "r²SCAN puts the magnetic metals Cr, Fe and Co too low in energy beside many of their compounds, so one that has been made can seem unstable, most of all where that element is among its competing phases.", "r²SCAN can give a metal moments that are too large, or that the real one lacks, and can choose the wrong order."], "structure": {"cell": {"a": 8.291, "b": 3.833, "c": 7.949, "beta": 107.3}, "sites": [["Fe", "2a", 0, 0, 0], ["Fe", "4i", 0.3357, 0, 0.4399], ["Ni", "4i", 0.3222, 0, 0.7665], ["Pt", "4i", 0.0137, 0, 0.3349], ["Pt", "4i", 0.3352, 0, 0.1108]], "relaxed_in": "r²SCAN", "starting_structure": "a calculated one from the Alexandria database"}, "values": {"anisotropy_constant_MJ_per_m3": 2.43, "anisotropy_energy_meV_per_magnetic_atom": 0.37, "easy_axis": "[3 0 −1]", "hard_axis": "[0.55 0 1]", "direction_is_clear_of_the_k_point_error": true, "anisotropy_field_T": 5.0, "magnetic_hardness_parameter": 1.43, "bound_on_the_energy_product_kJ_per_m3": 296, "spin_magnetisation_T": 1.22, "orbital_moments_μB": {"spins along [3 0 −1]": {"Fe1": 0.081, "Fe2": 0.081, "Ni": 0.034, "Pt1": 0.082, "Pt2": 0.078}, "spins along b": {"Fe1": 0.078, "Fe2": 0.075, "Ni": 0.024, "Pt1": 0.087, "Pt2": 0.083}}}, "ground_state": {"method": "r²SCAN", "program": "dft", "energy_above_hull_meV_per_atom": 34, "magnetic_order": "ferromagnetic"}, "notes_on_the_results": {"notes": ["Spin–orbit coupling is added to the collinear state by second variation. In r²SCAN the spin moments within atomic spheres are Fe1 3.37, Fe2 3.25, Ni 0.87, Pt1 0.40, Pt2 0.37 μB. The magnetic atoms are taken to be those of Fe1, Fe2 and Ni.", "The easiest direction is [3 0 −1]. Spins along b cost 0.365 meV per magnetic atom more, and along [0.55 0 1], the hardest, 0.659. The barrier between the first two is K = 2.43 MJ/m³, to within about 0.08 from the k-points and how they are summed.", "In meV per magnetic atom, the energy along b less that along [3 0 −1] is made of +0.384 from spin–orbit coupling in second variation with smearing, −0.018 from removing the smearing and −0.001 from the dipolar fields between the atoms (without a sample's shape). Half the change in each element's spin–orbit energy is Fe −0.088, Ni −0.011, Pt +0.487. That splits what two elements cause together equally between them, and would add up to the first part if second order were exact.", "Orbital moments are means over a site's atoms, projected on orthogonalised (Löwdin) atomic orbitals, in second variation, and positive where parallel to the atom's spin.", "The dipolar part is summed over the spin density of the run without spin–orbit coupling. It leaves out each atom's field on itself, taking an atom to be all the points that lie nearest to it.", "In its projected form, r²SCAN sees the spin density only along the direction that is being tested, so a tilt of the spins away from that direction has no exchange field. Symmetry lets the spins cant when they lie along some of these directions. The projected form leaves out the energy of that canting, which can exceed the whole anisotropy, and reverse its sign.", "The finest k-mesh has 10,935 points. The directions' energies are summed on it by tetrahedra, which have no smearing but converge more slowly with the k-mesh. The density, the spin and orbital moments and the elements' shares have a Gaussian smearing of 0.1 eV. The PAW data and the cutoff, of 627 eV, are the defaults of the DFT code."]}, "run_times": {"this_property": ["r²SCAN single point (9 atoms, 405 k-points, spin-polarised): 31 s on 8 vCPUs (Intel Xeon).", "NumPy and SciPy, dipolar sum over the spin density: 4 s on 8 vCPUs (Intel Xeon).", "r²SCAN single point with force-theorem magnetic anisotropy, continued from the converged state, 2 runs (9 atoms, 405 k-points, spin-polarised): 5.8 min (3,240-point k-mesh for the non-self-consistent bands) and 15 min (10,935-point k-mesh for the non-self-consistent bands) on 8 vCPUs (Intel Xeon).", "Together these used 2.8 vCPU-hours."]}}